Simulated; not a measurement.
{"conductor": "Ag (fcc)", "boundary": "Σ17 (334)[1-10] symmetric tilt boundary", "disorientation_deg": 61.9, "series": ["The resistance of grain boundaries in Ag (fcc): symmetric tilt about [1-10]", "The resistance of the Σ17 (334)[1-10] symmetric tilt boundary in cubic conductors"], "method": "Landauer transmission at zero bias between two semi-infinite perfect crystals, from plane-wave PAW DFT in our DFT code, in r²SCAN, PBEsol and LAK (the meta-GGA of Lebeda, Aschebrock and Kümmel), all on one structure. The junction's potential comes from a slab of 162 atoms, with about 15 Å or more of each crystal, k-points that span 38 Å or more, a Gaussian smearing of 0.1 eV and no search for lower electronic states. Each crystal's potential comes from a bulk run of its own. The plane waves fade out smoothly around 420 eV in r²SCAN, 330 eV in PBEsol and 570 eV in LAK. The conductance per area, G, is averaged over the electrons' energies at 300 K, with the atoms at rest, and is summed over 974 inequivalent k-points in r²SCAN, which the program refined. With G₁ and G₂ the perfect crystals' ballistic conductances, the specific resistance is 1/G − (1/G₁ + 1/G₂)/2, a formula that takes the arriving electrons' directions to be randomised. 1 fΩ m² is 10⁻¹⁵ Ω m². In r²SCAN, PBEsol and LAK we left out the program's second self-consistent run, at 300 K and on refined k-points.", "structure_found_by": "The clean boundary is flat, ordered and at 0 K. 9,675 trials on interatomic potentials, ranked by the learned potential PET-MAD, proposed its forms. r²SCAN relaxed the best in a periodic bicrystal, whose boundaries are about 15 Å apart, and this is the lowest that ended soundly, or the simplest that ties with it. It was then set between two perfect crystals at r²SCAN's lattice, which were held at the offset of that bicrystal's grains, and r²SCAN relaxed the 27 Å between them again, in a slab with about 7 Å or more of each.", "tests": "On 15 ordered grain boundaries in 11 conductors, 25 Å of each crystal in the slab changed the resistance by at most 0.5%. Relaxing a region about 10 Å thicker around each of those boundaries changed its resistance by at most 2%. As a second code, SIESTA with TBtrans repeated 200 of our smaller ordered boundaries in PBEsol, on the same structures and by the same formula. Of those, 95 had a guest, and 183 were drawn at random. It gave no result on 2 more. Our DFT code's whole resistance differed from SIESTA's by a median 1.3%, and by at most 20%.", "lab_check": "This method missed its lab check. As a share of what measured polycrystals show for each boundary crossed, which is itself uncertain by up to twofold, the median resistance of clean coincidence boundaries was about 90% in Al, 20% in Cu and 20% in Ni. Against less certain measurements it was about 50% in Au and 80% in Mo. Aluminium's coherent twin resisted 9 times as much as in its one measurement, in each of two programs. Earlier studies by this method missed too, as real boundaries in bulk metals resisted more than the calculated ones.", "doubts": ["Some of these results are doubtful; see the notes after them."], "results": {"r²SCAN": {"specific_resistance_fOhm_m2": 0.102, "conductance_per_fOhm_m2": 0.7942, "perfect_crystal's_ballistic_conductance_per_fOhm_m2": 0.865, "percent_of_channels_reflected": 8.13, "program's_estimate_of_the_k_sum's_error_in_the_conductance_percent": 0.2}, "PBEsol": {"specific_resistance_fOhm_m2": 0.113, "conductance_per_fOhm_m2": 0.7842, "perfect_crystal's_ballistic_conductance_per_fOhm_m2": 0.86, "percent_of_channels_reflected": 8.82, "program's_estimate_of_the_k_sum's_error_in_the_conductance_percent": 0.3}, "LAK": {"specific_resistance_fOhm_m2": 0.0983, "conductance_per_fOhm_m2": 0.7992, "perfect_crystal's_ballistic_conductance_per_fOhm_m2": 0.867, "percent_of_channels_reflected": 7.85, "program's_estimate_of_the_k_sum's_error_in_the_conductance_percent": 0.1}}, "range_across_methods_as_percent_of_their_mean": 13.7, "resistivity_that_one_such_boundary_across_a_line_every_10_nm_would_add_uOhm_cm": {"r²SCAN": 1.02, "PBEsol": 1.13, "LAK": 0.983}, "copper_calculated_likewise": {"boundary": "Σ17 (334)[1-10] symmetric tilt boundary", "specific_resistance_fOhm_m2": {"r²SCAN": 0.111, "PBEsol": 0.112, "LAK": 0.114}, "this_boundary's_over_that": {"r²SCAN": 0.92, "PBEsol": 1.0, "LAK": 0.86}}, "the_boundary": {"about": "In r²SCAN, for the clean boundary in the periodic bicrystal. A bond joins atoms within 3.5 Å. An atom is disturbed if its neighbours lie, as a root mean square, over a tenth of the shortest bond from their places in either grain. The grains are distorted even in their middles, so the bicrystal's two boundaries interact. ", "lattice_constants_A": [4.105, 4.105, 4.105], "energy_J_m2": 0.338, "excess_volume_A3_per_A2": 0.11, "repeat's_area_A2": 49.1, "the_boundary's_plane_is": "no mirror or glide plane", "disturbed_atoms_per_nm2": 38.7, "net_bonds_missing_per_nm2": 4.1, "shortest_distances_A": {"bicrystal": {"Ag–Ag": 2.72}, "bulk": {"Ag–Ag": 2.9}}}, "its_electrons": {"method": "r²SCAN", "percent_reflected_at_0.15_eV_below_the_Fermi_level_at_it_and_0.15_eV_above": [7.5, 8.1, 8.9], "least_and_most_Bader_charge_e": {"between_the_crystals": {"Ag": [-0.02, 0.02]}, "in_the_lower_crystal": {"Ag": 0.0}}}, "structure": {"repeat_in_the_plane_A": [[2.9027, 0.0, 0.0], [0.0, 16.9256, 0.0]], "lower_crystal": {"fills_the_heights_below_A": 1.105, "vectors_A": [[-2.9027, 0.0, 0.0], [0.0, -16.9256, 0.0], [1.4514, -2.4891, 0.352]], "atoms_A": [["Ag", 2.177, 2.868, 6.913]]}, "atoms_between_A": [["Ag", 2.177, 8.827, 1.27], ["Ag", 0.726, 6.333, 1.639], ["Ag", 2.177, 3.853, 2.016], ["Ag", 0.726, 1.387, 2.364], ["Ag", 2.177, 15.838, 2.676], ["Ag", 0.726, 13.34, 2.995], ["Ag", 2.177, 10.823, 3.357], ["Ag", 0.726, 8.322, 3.727], ["Ag", 2.177, 5.831, 4.128], ["Ag", 0.726, 3.363, 4.533], ["Ag", 2.177, 0.908, 4.857], ["Ag", 0.726, 15.359, 5.111], ["Ag", 2.177, 12.854, 5.396], ["Ag", 0.726, 10.328, 5.795], ["Ag", 2.177, 7.83, 6.185], ["Ag", 0.726, 5.34, 6.636], ["Ag", 2.177, 2.883, 7.069], ["Ag", 2.177, 14.885, 7.523], ["Ag", 0.726, 0.436, 7.335], ["Ag", 0.726, 12.376, 7.778], ["Ag", 2.177, 9.83, 8.254], ["Ag", 0.726, 7.353, 8.644], ["Ag", 2.177, 4.849, 9.18], ["Ag", 0.726, 14.426, 9.92], ["Ag", 2.177, -0.019, 9.79], ["Ag", 0.726, 2.443, 9.646], ["Ag", 2.177, 11.911, 10.131], ["Ag", 0.726, 9.347, 10.773], ["Ag", 2.177, 6.893, 11.064], ["Ag", 0.726, 4.468, 11.924], ["Ag", 2.177, 13.976, 12.308], ["Ag", 0.726, 16.438, 12.23], ["Ag", 2.177, 1.994, 12.159], ["Ag", 0.726, 11.55, 12.459], ["Ag", 0.726, 6.929, 13.434], ["Ag", 2.177, 9.382, 13.502], ["Ag", 0.726, 14.703, 14.634], ["Ag", 2.177, 0.248, 14.633], ["Ag", 0.726, 2.672, 14.632], ["Ag", 2.177, 12.151, 14.723], ["Ag", 2.177, 5.023, 14.938], ["Ag", 2.177, 7.665, 15.771], ["Ag", 0.726, 10.111, 16.13], ["Ag", 0.726, 13.011, 16.913], ["Ag", 2.177, 15.504, 16.999], ["Ag", 0.726, 1.057, 17.078], ["Ag", 2.177, 3.527, 17.311], ["Ag", 0.726, 6.042, 17.694], ["Ag", 2.177, 8.616, 18.335], ["Ag", 0.726, 11.044, 18.83], ["Ag", 2.177, 13.583, 19.239], ["Ag", 2.177, 1.625, 19.561], ["Ag", 0.726, 16.081, 19.401], ["Ag", 0.726, 4.087, 19.845], ["Ag", 2.177, 6.542, 20.276], ["Ag", 0.726, 9.028, 20.815], ["Ag", 2.177, 11.551, 21.246], ["Ag", 0.726, 14.085, 21.61], ["Ag", 2.177, 16.579, 21.827], ["Ag", 0.726, 2.122, 22.057], ["Ag", 2.177, 4.576, 22.392], ["Ag", 0.726, 7.036, 22.819], ["Ag", 2.177, 9.539, 23.268], ["Ag", 0.726, 12.056, 23.657], ["Ag", 2.177, 14.577, 24.003], ["Ag", 0.726, 0.142, 24.271], ["Ag", 2.177, 2.61, 24.557], ["Ag", 0.726, 5.071, 24.919], ["Ag", 2.177, 7.546, 25.315], ["Ag", 0.726, 10.046, 25.713], ["Ag", 2.177, 12.562, 26.074], ["Ag", 0.726, 15.071, 26.419], ["Ag", 2.177, 0.633, 26.733], ["Ag", 0.726, 3.103, 27.062], ["Ag", 2.177, 5.577, 27.425], ["Ag", 0.726, 8.065, 27.795]], "upper_crystal": {"fills_the_heights_above_A": 27.971, "vectors_A": [[2.9027, 0.0, 0.0], [0.0, 16.9256, 0.0], [-1.4514, 2.4891, 0.352]], "atoms_A": [["Ag", 0.726, 14.058, 21.459]]}}, "notes_on_the_results": {"doubts": ["Few or none of the search's random starts led straight to this form, so a lower one may well exist.", "A lower candidate was set aside, since its grains had distorted to their middles or its relaxation hadn't ended.", "The bicrystal in which it was searched was distorted even in its grains' middles, so thicker grains may have another form.", "An atom moved by 0.3 Å in the last relaxation, so this form differs from the bicrystal's."]}, "run_times": ["r²SCAN relaxation between two leads, in our DFT code (116 atoms): 24 s on one H100.", "r²SCAN transmission in our DFT code (162 atoms): 220 s on one H100.", "PBEsol transmission in our DFT code (162 atoms): 204 s on one H100.", "LAK transmission in our DFT code (162 atoms): 314 s on one H100."]}